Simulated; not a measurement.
{"formula": "NaBS2", "space_group": "R-3c", "property": "band gap", "method": {"name": "HSE06, without phonons or spin–orbit coupling, but for the values that name the coupling", "program": "dft", "known_error": "In our tests on 150 semiconductors to which it gave 1 to 4 eV, HSE06 missed the measured gap by 0.3 eV on average, and was up to about 1 eV too narrow in ionic ones."}, "notes": ["Coordinates of k are in the reciprocal axes of the conventional cell."], "structure": {"cell": {"a": 15.09, "c": 7.475}, "sites": [["Na", "18e", 0.4624, 0, 0.25], ["B", "18e", 0.1182, 0, 0.25], ["S", "18e", 0.2354, 0, 0.25], ["S", "18e", 0.8764, 0, 0.25]], "relaxed_in": "r²SCAN", "starting_structure": "a measured one from the Crystallography Open Database"}, "values": {"band_gap_eV": 3.49, "gap_type": "direct", "valence_top_at": "Γ", "conduction_bottom_at": "Γ", "least_direct_gap_eV": 3.49, "band_gap_with_spin_orbit_eV": 3.48}, "ground_state": {"method": "r²SCAN", "program": "dft", "energy_above_hull_meV_per_atom": 3, "band_gap_eV": 2.84, "magnetic_order": "none"}, "notes_on_the_results": {"notes": ["The conduction bands are as low at a point near k = (0.35, 0, 0.16), to within 0.01 eV.", "The gap with spin–orbit coupling is HSE06's, less the 0.01 eV that the coupling takes from the gap in r²SCAN on this structure."]}, "run_times": {"this_property": ["HSE06 single point with band energies (24 atoms, 3×3×3 k-mesh, bands at 5 k-points): 40 s on 16 vCPUs (AMD EPYC).", "r²SCAN+SOC single point with band energies (24 atoms, 3×3×3 k-mesh, with a search for the band edges over many further k-points): 16 s on 16 vCPUs (AMD EPYC).", "Together these used 15 vCPU-minutes.", "Of these, the runs added for a study of the band edges with spin–orbit coupling (methods run: r²SCAN+SOC) used 4.3 vCPU-minutes.", "A calculation may also rest on runs that weren't added for it."]}}